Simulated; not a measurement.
{"formula": "C15H15FN2O2", "space_group": "P-1", "property": "refractive index and optical absorption", "method": {"name": "r²SCAN+rVV10 by independent particles, moved to HSE06's gap, without excitons, local fields, phonons or spin–orbit coupling", "program": "dft", "known_error": "In our tests on three crystals of molecules or rare-gas atoms the refractive index was 6 to 9% too high, partly because their relaxed cells are denser than the measured ones."}, "notes": ["Local fields, which are strong in a molecule or a molecular ion, would lower the index most along its bonds, and can halve the birefringence, though they hardly changed a carbonate's.", "The onsets rest on HSE06's gap, which is too narrow in such crystals, and leave out excitons, which lower a real edge and so take back much of that error, or reverse it. In our two tests, that gap lay 0.3 and 0.4 eV above the measured edge of absorption.", "Coordinates of k are in the reciprocal axes of the conventional cell.", "The remaining notes are on the crystal's structure and ground state.", "In a crystal of molecules, the gap in r²SCAN+rVV10 was typically 35 to 45% narrower than by G₀W₀ in our tests."], "structure": {"cell": {"a": 6.904, "b": 8.38, "c": 11.544, "alpha": 91.02, "beta": 109.09, "gamma": 92.37}, "sites": [["C", "2i", 0.0183, 0.1807, 0.3381], ["C", "2i", 0.0485, 0.0464, 0.259], ["C", "2i", 0.0879, 0.0897, 0.7171], ["C", "2i", 0.1467, 0.2308, 0.8058], ["C", "2i", 0.1416, 0.3267, 0.3701], ["C", "2i", 0.1568, 0.845, 0.6323], ["C", "2i", 0.1539, 0.2234, 0.9278], ["C", "2i", 0.1913, 0.378, 0.7628], ["C", "2i", 0.202, 0.3588, 0.0053], ["C", "2i", 0.2424, 0.514, 0.839], ["C", "2i", 0.2455, 0.5017, 0.9588], ["C", "2i", 0.27, 0.9986, 0.698], ["C", "2i", 0.3708, 0.0868, 0.6244], ["C", "2i", 0.3765, 0.501, 0.3207], ["C", "2i", 0.4342, 0.9588, 0.82], ["H", "2i", 0.0039, 0.1342, 0.6268], ["H", "2i", 0.0016, 0.0773, 0.162], ["H", "2i", 0.1188, 0.1114, 0.9639], ["H", "2i", 0.1826, 0.3871, 0.6675], ["H", "2i", 0.1647, 0.6463, 0.5292], ["H", "2i", 0.2075, 0.0121, 0.285], ["H", "2i", 0.2023, 0.3533, 0.0989], ["H", "2i", 0.277, 0.6281, 0.806], ["H", "2i", 0.2667, 0.5941, 0.3096], ["H", "2i", 0.3629, 0.7884, 0.5453], ["H", "2i", 0.3602, 0.9018, 0.8799], ["H", "2i", 0.4465, 0.507, 0.2492], ["H", "2i", 0.4946, 0.5154, 0.4102], ["H", "2i", 0.5179, 0.068, 0.8661], ["H", "2i", 0.4582, 0.123, 0.1968], ["O", "2i", 0.1298, 0.428, 0.4452], ["O", "2i", 0.2723, 0.3459, 0.3054], ["N", "2i", 0.2397, 0.7506, 0.5687], ["N", "2i", 0.4568, 0.1536, 0.5678], ["F", "2i", 0.2916, 0.635, 0.0324]], "relaxed_in": "r²SCAN+rVV10", "starting_structure": "a measured one from the Crystallography Open Database"}, "values": {"refractive_index_at_long_wavelengths": 1.72, "electronic_permittivity": 2.96, "refractive_index_at_589_nm": 1.76, "refractive_index_at_589_nm_by_polarisation": {"at 48° from a": 1.59, "at 40° from b": 1.79, "at 43° from a": 1.88}, "birefringence_at_long_wavelengths": 0.256, "birefringence_at_589_nm": 0.289, "abbe_number": 26, "onset_of_direct_absorption_at_1_per_μm_eV": 4.34, "onset_above_band_gap_eV": 0.02, "onset_of_direct_absorption_at_10_per_μm_eV": 4.35, "direct_absorption_at_589_nm_per_μm": 0, "efficiency_of_an_ideal_solar_cell_0.5_μm_thick_by_direct_absorption_percent": 0.0}, "ground_state": {"method": "r²SCAN+rVV10", "program": "dft", "energy_above_hull_meV_per_atom": 229, "magnetic_order": "none"}, "notes_on_the_results": {"notes": ["Every transition is moved up by 0.86 eV, which makes the least direct gap 4.34 eV, as in HSE06. That is also its band gap, to within 0.02 eV.", "The transition across r²SCAN+rVV10's least direct gap, at a point near k = (0.1, 0.33, −0.27), is weak: its Kane energy 2|p|²/m is 0.49 eV, as a mean over polarisations. The first transition at that point whose mean Kane energy is 1 eV or more lies 1.38 eV higher. But absorption is strong just above that gap, so the transition across the least direct gap doesn't describe the edge.", "Some polarisation reaches 1 per μm at 4.34 eV, and at 5.06 eV all of them do, a spread of 0.72 eV. The first polarisation lies at 32° from a and the last at 43° from b, 50° apart.", "Up to 11 eV, the mean ε₂, smoothed by 0.1 eV, has peaks of 2.1 at 4.5 eV, 3.0 at 5.7 eV, 3.0 at 6.5 eV and 2.0 at 8.8 eV.", "The remaining notes are on the crystal's structure and ground state.", "Its volume ends 5% smaller than in the measured structure from which it began. The calculation leaves out thermal and zero-point expansion."]}, "run_times": {"this_property": ["HSE06 single point with band energies (70 atoms, 12 k-points, bands at 7 k-points): 23 s on 32 vCPUs (Intel Xeon).", "r²SCAN+rVV10 single point with independent-particle optics (70 atoms, 32 k-points, 16-point k-mesh for the optics, 264 bands, k·p interpolation between the k-points): 34 s on 16 vCPUs (Intel Xeon).", "r²SCAN+rVV10 single point with independent-particle optics (70 atoms, 32 k-points, 1 k-point for the optics, 95 empty bands): 98 s on 16 vCPUs (Intel Xeon).", "Together these used 47 vCPU-minutes."]}}